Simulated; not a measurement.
{"formula": "C13H9N2O3ReS", "space_group": "P-1", "property": "electric field gradients and quadrupole couplings", "method": {"name": "r²SCAN+rVV10", "program": "dft", "known_error": "In our tests on 74 crystals, 83 quadrupole couplings of various elements lay typically 10% from the measured ones, and within 25% four times in five, though small ones can be far off."}, "notes": ["The gradients are for atoms at rest. Vzz is the tensor's principal value of largest size. A coupling is the size of eQVzz/h, for the isotope's tabulated quadrupole moment Q (Stone, IAEA, INDC(NDS)-0833, 2021). A site's number counts its element's sites in the structure's order. The gradients are calculated with harder PAW data than usual, which can change the gradients at elements other than Re by about a tenth.", "Spin–orbit coupling is left out, which can move the gradients at and beside Re. In our tests it moved some heavy elements' by next to nothing, and Bi's in Bi₂Se₃ by over half.", "Our tests had no ²H, and no ¹⁴N in a molecule. Where water or a CH₃, NH₃ or NH₄ group turns, a measured coupling is an average, and can be far smaller."], "caution": "Some of these results are doubtful; see the notes after them.", "values": {"sites": {"N1": {"Vzz_1e21_V_per_m2": -5.27, "asymmetry": 0.01, "isotope": "14N", "quadrupole_coupling_size_MHz": 2.61, "highest_NQR_line_MHz": 1.96}, "N2": {"Vzz_1e21_V_per_m2": -5.47, "asymmetry": 0.04, "isotope": "14N", "quadrupole_coupling_size_MHz": 2.7, "highest_NQR_line_MHz": 2.05}, "H1": {"Vzz_1e21_V_per_m2": 2.73, "asymmetry": 0.08, "isotope": "2H", "quadrupole_coupling_size_MHz": 0.189, "highest_NQR_line_MHz": 0.145}, "H2": {"Vzz_1e21_V_per_m2": 2.75, "asymmetry": 0.05, "isotope": "2H", "quadrupole_coupling_size_MHz": 0.19, "highest_NQR_line_MHz": 0.145}, "H3": {"Vzz_1e21_V_per_m2": 2.13, "asymmetry": 0.09, "isotope": "2H", "quadrupole_coupling_size_MHz": 0.147, "highest_NQR_line_MHz": 0.113}, "H4": {"Vzz_1e21_V_per_m2": 2.54, "asymmetry": 0.07, "isotope": "2H", "quadrupole_coupling_size_MHz": 0.176, "highest_NQR_line_MHz": 0.135}, "H5": {"Vzz_1e21_V_per_m2": 2.73, "asymmetry": 0.04, "isotope": "2H", "quadrupole_coupling_size_MHz": 0.189, "highest_NQR_line_MHz": 0.143}, "H6": {"Vzz_1e21_V_per_m2": 2.73, "asymmetry": 0.08, "isotope": "2H", "quadrupole_coupling_size_MHz": 0.189, "highest_NQR_line_MHz": 0.145}, "H7": {"Vzz_1e21_V_per_m2": 2.79, "asymmetry": 0.08, "isotope": "2H", "quadrupole_coupling_size_MHz": 0.193, "highest_NQR_line_MHz": 0.148}, "H8": {"Vzz_1e21_V_per_m2": 2.77, "asymmetry": 0.07, "isotope": "2H", "quadrupole_coupling_size_MHz": 0.191, "highest_NQR_line_MHz": 0.147}, "H9": {"Vzz_1e21_V_per_m2": 2.77, "asymmetry": 0.04, "isotope": "2H", "quadrupole_coupling_size_MHz": 0.191, "highest_NQR_line_MHz": 0.145}, "Re": {"Vzz_1e21_V_per_m2": 4.28, "asymmetry": 0.91, "Vzz_axis": "at 39° to its shortest bond (to C)", "isotope": "187Re", "quadrupole_coupling_size_MHz": 201, "highest_NQR_line_MHz": 53.8}, "C1": {"Vzz_1e21_V_per_m2": 3.78, "asymmetry": 0.05}, "C2": {"Vzz_1e21_V_per_m2": 3.39, "asymmetry": 0.84}, "C3": {"Vzz_1e21_V_per_m2": 2.78, "asymmetry": 0.9}, "C4": {"Vzz_1e21_V_per_m2": 3.59, "asymmetry": 0.83}, "C5": {"Vzz_1e21_V_per_m2": 2.73, "asymmetry": 0.96}, "C6": {"Vzz_1e21_V_per_m2": 4.61, "asymmetry": 0.05}, "C7": {"Vzz_1e21_V_per_m2": 3.97, "asymmetry": 0.08}, "C8": {"Vzz_1e21_V_per_m2": 3.75, "asymmetry": 0.17}, "C9": {"Vzz_1e21_V_per_m2": -7.1, "asymmetry": 0.1}, "C10": {"Vzz_1e21_V_per_m2": 3.89, "asymmetry": 0.15}, "C11": {"Vzz_1e21_V_per_m2": 4.52, "asymmetry": 0.02}, "C12": {"Vzz_1e21_V_per_m2": -7.32, "asymmetry": 0.03}, "C13": {"Vzz_1e21_V_per_m2": -7.28, "asymmetry": 0.03}, "O1": {"Vzz_1e21_V_per_m2": -1.08, "asymmetry": 0.36, "isotope": "17O", "quadrupole_coupling_size_MHz": 0.668, "highest_NQR_line_MHz": 0.196}, "O2": {"Vzz_1e21_V_per_m2": -0.64, "asymmetry": 0.79, "isotope": "17O", "quadrupole_coupling_size_MHz": 0.398, "highest_NQR_line_MHz": 0.109}, "O3": {"Vzz_1e21_V_per_m2": 0.5, "asymmetry": 0.99, "isotope": "17O", "quadrupole_coupling_size_MHz": 0.312, "highest_NQR_line_MHz": 0.083}, "S": {"Vzz_1e21_V_per_m2": 17.1, "asymmetry": 0.79, "isotope": "33S", "quadrupole_coupling_size_MHz": 28.6, "highest_NQR_line_MHz": 15.7}}}, "structure": {"cell": {"a": 7.988, "b": 8.401, "c": 10.402, "alpha": 100.79, "beta": 103.12, "gamma": 95.27}, "sites": [["N", "2i", 0.0167, 0.1593, 0.2941], ["N", "2i", 0.0726, 0.5937, 0.8163], ["H", "2i", 0.0569, 0.0598, 0.6587], ["H", "2i", 0.0709, 0.2373, 0.9176], ["H", "2i", 0.0783, 0.6206, 0.5219], ["H", "2i", 0.2356, 0.9161, 0.4723], ["H", "2i", 0.2498, 0.7765, 0.183], ["H", "2i", 0.2673, 0.48, 0.9133], ["H", "2i", 0.3545, 0.5501, 0.2841], ["H", "2i", 0.4188, 0.3715, 0.3859], ["H", "2i", 0.4814, 0.142, 0.4954], ["Re", "2i", 0.2423, 0.809, 0.8093], ["C", "2i", 0.0183, 0.3338, 0.872], ["C", "2i", 0.0518, 0.0332, 0.353], ["C", "2i", 0.0989, 0.4142, 0.2404], ["C", "2i", 0.1292, 0.4693, 0.8702], ["C", "2i", 0.1477, 0.279, 0.3045], ["C", "2i", 0.1586, 0.6733, 0.183], ["C", "2i", 0.2162, 0.021, 0.4259], ["C", "2i", 0.2175, 0.5463, 0.2399], ["C", "2i", 0.2187, 0.9321, 0.977], ["C", "2i", 0.3158, 0.2738, 0.3762], ["C", "2i", 0.3506, 0.1443, 0.438], ["C", "2i", 0.3694, 0.9976, 0.7806], ["C", "2i", 0.4537, 0.741, 0.8946], ["O", "2i", 0.2014, 0.0091, 0.077], ["O", "2i", 0.4231, 0.3087, 0.0546], ["O", "2i", 0.4427, 0.1121, 0.7601], ["S", "2i", 0.2493, 0.6468, 0.583]], "relaxed_in": "r²SCAN+rVV10", "starting_structure": "a measured one from the Crystallography Open Database"}, "ground_state": {"method": "r²SCAN+rVV10", "program": "dft", "energy_above_hull_meV_per_atom": 221, "magnetic_order": "none"}, "notes_on_the_results": {"notes": ["By Löwdin's projections, Re's d orbitals hold 5.84 electrons, and dxy + dx²−y² − (dxz + dyz)/2 − dz² is −0.06, with z along the axis of Vzz. These counts move charge from anions to cations, so they compare only between sites with like neighbours, and to about 0.03 electron. A positive imbalance makes Vzz more positive, but uneven p orbitals, which aren't counted, often outweigh it.", "Where the asymmetry is near 1, Vzz's sign and axis say little.", "The remaining notes are on the crystal's structure and ground state.", "Its volume ends 7% smaller than in the measured structure from which it began. The calculation leaves out thermal and zero-point expansion.", "In our tests on crystals of molecules, so narrow a gap in r²SCAN+rVV10 was typically 25 to 40% narrower than HSE06's."]}, "run_times": {"this_property": ["r²SCAN+rVV10 single point with electric field gradients (58 atoms, 72 k-points, 800 eV cutoff): 73 s on 16 vCPUs (AMD EPYC).", "r²SCAN+rVV10 single point (58 atoms, 72 k-points): 34 s on 16 vCPUs (AMD EPYC).", "Together these used 29 vCPU-minutes."]}}